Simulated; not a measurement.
{"formula": "MgZr4Te8", "space_group": "C2/m", "property": "relaxed structure and formation energy", "method": {"name": "r²SCAN+rVV10", "program": "dft"}, "notes": ["A learned potential took the relaxation's first steps, and DFT finished it. No distortion of lower symmetry was looked for, except any that an order of spins or orbitals brings, so the crystal may be unstable against one.", "The values with spin–orbit coupling rest on a further run, with no atom moved. All the others leave it out.", "The hull is built from a list of measured and predicted phases of these elements, in the same method. Most of those were relaxed by a learned potential and then loosely by DFT, which in a few left the potential's cell as it was.", "In our tests the cohesive energies of 22 transition metals missed by 0.4 eV per atom on average, and a compound carries its elements' errors in proportion.", "The states at the Fermi level are averaged over about 0.1 eV.", "A label such as Zr1 counts that element's sites, in the structure's order.", "Through its 6 Te, Mg shares faces with 2 Zr, and corners with 12 Zr. Through its 6 Te, Zr1 shares edges with 6 Zr, and corners with 4 Mg. Through its 6 Te, Zr2 shares a face with 1 Mg, edges with 6 Zr, and corners with 2 Mg.", "The formation energy is relative to hcp Mg, ω-Zr (lower in r²SCAN+rVV10 than its usual form) and trigonal Te.", "Our list of phases has no other structure of this formula, so none was compared."], "structure": {"cell": {"a": 13.832, "b": 8.001, "c": 9.744, "beta": 134.85}, "sites": [["Mg", "2a", 0, 0, 0], ["Zr", "4h", 0, 0.2624, 0.5], ["Zr", "4i", 0.2549, 0, 0.5011], ["Te", "4i", 0.0436, 0, 0.7498], ["Te", "4i", 0.452, 0, 0.2353], ["Te", "8j", 0.2059, 0.2553, 0.2408]], "relaxed_in": "r²SCAN+rVV10", "before_relaxation": {"source": "a guess, made by putting other elements into another crystal's structure, and relaxing or resizing it with learned potentials", "space_group": "C2/m", "cell": {"a": 13.931, "b": 8.058, "c": 9.878, "beta": 134.3}, "sites": [["Mg", "2a", 0, 0, 0], ["Zr", "4h", 0, 0.2624, 0.5], ["Zr", "4i", 0.2582, 0, 0.5066], ["Te", "4i", 0.0366, 0, 0.7411], ["Te", "4i", 0.4538, 0, 0.2401], ["Te", "8j", 0.2078, 0.2517, 0.2454]]}}, "values": {"formation_energy_eV_per_atom": -1.06, "energy_above_hull_meV_per_atom": 4, "cohesive_energy_eV_per_atom": 4.58, "band_gap_eV": 0.0, "states_at_fermi_level_per_eV_per_atom": 0.4, "unenhanced_sommerfeld_coefficient_mJ_per_K2_per_mol_of_atoms": 0.94, "density_g_per_cm3": 6.13, "volume_Å3_per_atom": 29.4, "magnetic_order": "none", "formation_energy_with_spin_orbit_eV_per_atom": -1.052, "band_gap_with_spin_orbit_eV": 0.0, "states_at_fermi_level_with_spin_orbit_per_eV_per_atom": 0.41, "dimensions_of_bonding": 3, "is_polar": false, "nearest_neighbours_Å": {"Zr–Te": 2.88, "Mg–Te": 2.89}, "neighbours": {"Mg": "6 Te at 2.89 Å [MgTe₆ octahedron]", "Zr1": "6 Te (2 at 2.88, 2 at 2.91 and 2 at 2.94 Å) [ZrTe₆ octahedron, angles 84 to 97°]", "Zr2": "6 Te at 2.89 to 2.96 Å [ZrTe₆ octahedron, angles 84 to 95°]", "Te1": "1 Mg at 2.89 Å and 3 Zr (2 at 2.94 and 1 at 2.96 Å)", "Te2": "3 Zr (2 at 2.88 and 1 at 2.89 Å)", "Te3": "1 Mg at 2.89 Å and 3 Zr (1 at 2.91, 1 at 2.92 and 1 at 2.94 Å)"}, "shortest_distances_of_other_pairs_Å": {"Mg–Zr": 3.46, "Zr–Zr": 3.8}, "lowest_mixture_of_other_formulas": [{"formula": "Zr5Te8", "space_group": "C2/m", "share_of_atoms": 0.5, "formation_energy_eV_per_atom": -1.08, "structure_is_by_analogy": true}, {"formula": "ZrTe2", "space_group": "P-3m1", "share_of_atoms": 0.346, "formation_energy_eV_per_atom": -1.057, "structure_is_from": "the Materials Project"}, {"formula": "MgTe", "space_group": "P6_3mc", "share_of_atoms": 0.154, "formation_energy_eV_per_atom": -1.029, "structure_is_from": "the Materials Project"}], "energy_above_that_mixture_meV_per_atom": 4}, "notes_on_the_results": {"notes": ["The relaxed crystal is itself among the listed phases, one built by analogy with a form of MgZr₄Se₈.", "No lower state came from starting with parallel or opposed spins."], "on_the_method": {"known_error": "On compounds with a large volume per atom in our tests, it missed measured formation enthalpies by 0.06 eV per atom and volumes by 1.7% on average. Its competing phases and elements may have used any of our builds. Put on one zero, their energies agreed within 0.13 meV per atom in nine of ten, but about one magnetic run in fifty ended in another state."}}, "run_times": {"relaxation_and_ground_state": ["The learned potential PET-MAD, first guess at the structure, which DFT may not use (13 atoms): 16 s on 4 vCPUs (AMD EPYC).", "r²SCAN+rVV10 single point (13 atoms, 3×3×3 k-mesh, spin-polarised): 25 s on 4 vCPUs (AMD EPYC).", "r²SCAN+rVV10 single point, 12 runs: from 4 s (13 atoms, 100 k-points, light settings) to 29 s (13 atoms, 96 k-points, spin-polarised, light settings) on 16 vCPUs (AMD EPYC), summing to 2.8 min.", "r²SCAN+rVV10 relaxation (13 atoms, 96 k-points, 6 steps): 18 s on 16 vCPUs (AMD EPYC).", "r²SCAN+rVV10 single point with band energies (13 atoms, 5×5×5 k-mesh, bands at 187 k-points): 20 s on 16 vCPUs (AMD EPYC).", "r²SCAN+rVV10 single point with density of states (13 atoms, 45 k-points, 360-point k-mesh for the density of states): 16 s on 16 vCPUs (AMD EPYC).", "r²SCAN+rVV10+SOC single point with density of states (13 atoms, 45 k-points, 360-point k-mesh for the density of states): 53 s on 16 vCPUs (AMD EPYC).", "Together these used 76 vCPU-minutes."]}}